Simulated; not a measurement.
{"formula": "Be2Te7Cl6", "space_group": "Pnnm", "property": "point defect", "of": {"defect": "Be vacancy"}, "method": {"name": "r²SCAN+rVV10 supercell at one k-point, searched from several starting structures in PBEsol, corrected for its size, and set against HSE06's band edges", "program": "VASP 6.6.1, with our DFT code for the band edges and the permittivity, and pydefect 0.10.1 for the correction"}, "notes": ["Charges from +2 to −4 were calculated, in a supercell of 60 atoms whose images lie 10.9 Å apart. There, at one mean-value k-point, away from Γ, VASP relaxed 22 defect structures with PBEsol, and then, with r²SCAN+rVV10, the best at each charge that the defect held. A relaxation stops, often at its first step in the second functional, once it is predicted to gain under 4 meV more in the first or 8 meV in the second, and that gain is counted. One that runs out of steps may have up to 50 meV left. The size correction (after Kumagai and Oba) uses a static permittivity taken as 10.2 to 19.2 by axis. In our DFT code's perturbation theory with r²SCAN a polar vibration is too near zero in frequency to fix the permittivity, and that vibration is taken as real and very soft.", "Only the nearest neighbours are listed, so longer bonds may be left out.", "The remaining notes are on the crystal's structure and ground state.", "The gap in r²SCAN+rVV10 is typically 20 to 30% too narrow, by our tests.", "With spin–orbit coupling a gap in r²SCAN+rVV10 is usually too narrow, so it needn't be nearer the real one than the gap without."], "caution": "Some of these results are doubtful; see the notes after them.", "values": {"stable_charges": null, "transition_levels": null, "formation_energy_with_fermi_level_at_valence_band_top_eV": null, "formation_energy_with_fermi_level_in_mid_gap_eV": null}, "structure": {"cell": {"a": 5.427, "b": 9.772, "c": 16.58}, "sites": [["Be", "4e", 0, 0, 0.0803], ["Te", "2c", 0, 0.5, 0], ["Te", "4f", 0, 0.5, 0.2408], ["Te", "8h", 0.1689, 0.1105, 0.3699], ["Cl", "4g", 0.2437, 0.9136, 0], ["Cl", "8h", 0.143, 0.1508, 0.1453]], "relaxed_in": "r²SCAN+rVV10", "starting_structure": "a measured one from the Crystallography Open Database"}, "ground_state": {"method": "r²SCAN+rVV10", "program": "our DFT code", "energy_above_hull_meV_per_atom": 0, "magnetic_order": "none"}, "notes_on_the_results": {"notes": ["The band edges are HSE06's, by our DFT code, 1.8 eV apart. Aligned by the mean electrostatic potential, HSE06's valence-band top lies 0.28 eV below r²SCAN+rVV10's, and its conduction-band bottom 0.18 eV above r²SCAN+rVV10's, whose gap is 1.34 eV with the supercell's settings. These values leave out spin–orbit coupling, which narrows the ground state's gap by 0.16 eV. Unless it is said below, a deep level stays put while those edges move, so its depth changes by that edge's shift.", "The defect's levels aren't settled, since at a charge of +2 and −4 the whole cell rearranged. Started from the same rearrangement, the perfect supercell gains nothing that matters in PBEsol, so the rearrangement is the defect's own, and reaches too far for this cell.", "The study goes on without counting those runs of the defect, so none of the numbers below is settled. That leaves no calculated state at a charge of +2, though one there may be stable. It may lie far lower, so any formation energy below may be far too high, and any charge beyond those that were calculated is a guess. As the Fermi level rises through the gap, the defect's charge goes from 0 to −2. (0/−2) isn't settled: at a charge of −1, its hole might trap itself in so polar a crystal, and no distortion that would trap it was calculated. The charge of 0 may not be stable at all, since the state at a charge of −1 may lie lower.", "At a charge of 0, one Te atom nearby moves 1.0 Å towards the site, and then has 1 Cl at 2.50 Å and 2 Te at 2.78 to 3.03 Å, while 2 other Te atoms move 0.7 Å away from the site. At a charge of −2, its 4 nearest Cl (at first 1.98 to 2.06 Å away) move about 0.2 Å outwards.", "Formation energy, not settled: 1.11 eV with the Fermi level in mid-gap (2.02 eV at the valence-band top and −0.69 eV at the conduction-band bottom), with a chemical potential, counted from the element at 0 K, of −2.97 eV for Be, in equilibrium with elemental Te and solid BeCl₂ from the Materials Project. By these energies the crystal can't form from Cl₂ at 1000 K and 1 bar (−1.20 eV for Cl), so the growth that needs the least of that gas is taken, whether or not it is the best. Where the energy is below zero, the defect would form until it had moved the Fermi level.", "At a charge of +2 and −4 at least one starting structure didn't settle, or rearranged the whole cell, and is left out.", "These further numbers aren't settled. A state at a charge of −1 isn't counted, since a carrier might trap itself more deeply. Another state at a charge of −4 isn't counted, since the whole cell rearranged. If they are counted, then by r²SCAN+rVV10's own states, at 0, −1, −2, −3 and −4, (0/−1) lies 0.37 eV above the valence-band top, (−1/−2) lies 0.52 eV above the valence-band top and the uncounted state at a charge of −4 misses being stable by 0.05 eV.", "The remaining notes are on the crystal's structure and ground state.", "The ground state's band edges weren't searched for again with spin–orbit coupling, so its gap with that may be too wide."], "on_the_method": {"known_error": "This sort of defect wasn't checked systematically, but donors' levels deeper than 0.1 eV were 0.4 eV from measured ones on average, and anion vacancies' 0.6 eV; formation energies were 0.5 eV off for Schottky and Frenkel pairs, nearly all in halides, and a like calculation of neutral oxygen vacancies was 0.8 eV off."}}, "run_times": {"this_property": ["Our DFT code, r²SCAN single point (30 atoms, 12 k-points): 20 s on 4 vCPUs (AMD EPYC).", "Our DFT code, r²SCAN single point (30 atoms, 48 k-points): 16 s on 16 vCPUs (AMD EPYC).", "Our DFT code, r²SCAN single point with band energies, 5 runs (30 atoms): from 13 s (12 k-points, bands at 15 k-points) to 25 s (12 k-points, bands at 28 k-points) on 16 vCPUs, summing to 1.8 min.", "Our DFT code, HSE06 single point with band energies (30 atoms, 8 k-points, bands at 3 k-points): 3.0 min on 32 vCPUs (Intel Xeon).", "Our DFT code, r²SCAN DFPT Γ-point phonons, permittivity and Born charges with their ground state (30 atoms, 24 k-points, further k-points of its own for the field's response): 2.6 min on 16 vCPUs (AMD EPYC).", "Our DFT code, r²SCAN DFPT Γ-point phonons with their ground state (30 atoms, 72 k-points): 9.0 min on 16 vCPUs (Intel Xeon).", "pydefect, finite-size charge corrections, 24 runs: 2 to 3 s each on 4 vCPUs, summing to 49 s.", "Its runs, timed or not, include those on the perfect crystal, and any on an element, but not those behind its hull of competing phases."]}}